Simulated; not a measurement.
{"material": "amorphous SiO₂/largely crystalline HfO₂ with an oxide layer of 50% In and 50% Li", "family": "dipole layers between amorphous silica and largely crystalline hafnia", "design": {"dopant": "Li", "codopant": "In", "share": 50}, "added_cations_1e14_per_cm2": {"In": 3.63, "Li": 3.63}, "method": "Learned potentials made this structure. NEP89 quenched the two films, and PET-MAD relaxed them, and then, with every mass set to 25 u, melted the middle of the stack at 5000 K, held it at 3200 K for 4.5 ps, cooled it to 1400 K in 9 ps and then to 100 K, and relaxed it. r²SCAN at 500 eV (PAW, Γ point, dipole correction) then relaxed it for up to 12 steps, towards 0.12 eV/Å. Atoms tagged 0 stayed where the potentials put them, and those tagged 2 moved as one body. The undoped stacks' and crystalline oxides' values were calculated beforehand in the DFT code, with the same PAW files. A threshold shift is the vacuum step of a blank, which is the same stack with a layer of HfO₂, less this stack's.", "check_against_measurements": "This method missed its check: for six elements, differences between mean shifts were 0.32 V off, where 0.25 was allowed and predicting no change gives 0.44. That supports a large change's direction, and not its size. The other quantities are unchecked. No measured shift was compared for In. No measured shift was compared for Li.", "limits": "There is no silicon channel, gate metal or fixed charge, and the layer was put at the interface by hand. The potentials have no explicit long-range electrostatics. PET-MAD's energies favour large dipoles more than r²SCAN's do, so it probably exaggerates differences between layers. The slab's free faces can set its gap. The melt's height is fixed by an assumed volume for each oxide, which the added thickness mostly repeats.", "note": "This is one small glass. Its step scatters from glass to glass by 0.6 to 1.2 V, depending on the layer, so only the mean of many is a prediction. A state's shares are as the DFT code divides it among the atoms, and another division would give other shares.", "zero_of_the_shifts": "The blank only adds HfO₂ to HfO₂, which should shift nothing, yet its vacuum step lies 0.26 ± 0.05 V from that of the stack with no layer, for an unknown cause. So the zero of these shifts is unsure by about that much, and those from the blank were mostly more negative than the measured ones.", "threshold_shift_of_all_cells_V": {"mean": -0.662, "standard_error": 0.074, "cells": 127, "mean_from_the_stack_with_no_layer": -0.394}, "r2SCAN": {"vacuum_step_hafnia_less_silica_eV": -0.236, "slab_gap_eV": 2.934, "highest_filled_state_shares": {"O": 0.96, "Si": 0.0, "Hf": 0.04, "In": 0.0, "Li": 0.0}, "lowest_empty_state_shares": {"O": 0.5, "Si": 0.02, "Hf": 0.08, "In": 0.37, "Li": 0.02}, "threshold_shift_V": -1.257, "largest_force_left_eV_per_angstrom": 0.093, "dopants": {"In": {"effective_coordination_number": 4.87, "oxygen_bond_angstrom": 2.117, "share_of_its_oxygens_on_Si": 0.35, "share_of_its_oxygens_on_Hf": 0.8}, "Li": {"effective_coordination_number": 2.68, "oxygen_bond_angstrom": 1.968, "share_of_its_oxygens_on_Si": 0.7, "share_of_its_oxygens_on_Hf": 0.4}}, "Si_O_Si_bridges": 41, "oxygens_on_one_Si": 14, "O_O_bonds": 0}, "HSE06_on_that_structure": {"vacuum_step_hafnia_less_silica_eV": -0.318, "slab_gap_eV": 4.026}, "structure_from_the_learned_potentials": {"cell_angstrom": [10.5, 10.5, 28.0], "elements": "O Si Si O O Si Si O O Si O O Si O O O O O Si O O O O O O O O O Si O O Si O O O Si Si O O O Si O O O Si O O Si O O Si Si Si O Si O O O O Si O O Si Si Si O Si Si O O O O Hf Hf O Hf Hf O O O Hf Hf O O O O O O O O O O Hf O O O Hf Hf Hf O O O O O O Hf O Hf O O O O O O O O O Hf Hf Hf O O O Hf O O O Hf O O Hf Hf Hf O O Hf O O Hf O O Hf O Hf O O O O O O O In In Li In Li Li O Li In", "tags": "1000101111101001001100001010101011101111000010000101110001101010001001101211121122121222121222211212211122211212112222212111111212112122221111221111111111111111", "positions_angstrom": [[10.047, 10.447, 9.989], [2.773, 7.508, 5.989], [5.548, 6.995, 6.793], [3.584, 1.217, 7.734], [2.169, 1.426, 10.008], [3.217, 6.475, 8.499], [9.875, 5.56, 10.54], [4.764, 9.84, 12.616], [4.225, 10.248, 9.985], [8.234, 5.145, 15.488], [8.551, 2.421, 9.041], [2.497, 7.604, 7.588], [4.19, 9.227, 11.246], [8.548, 8.969, 5.831], [0.393, 4.509, 6.568], [0.478, 8.222, 12.306], [6.854, 7.806, 7.305], [10.115, 5.268, 8.93], [3.578, 1.206, 9.385], [3.918, 6.052, 12.497], [9.142, 8.653, 8.401], [6.147, 5.694, 6.031], [2.276, 0.732, 5.601], [8.913, 0.657, 7.368], [9.46, 4.037, 11.056], [10.33, 0.14, 5.224], [7.065, 8.167, 13.914], [8.212, 4.478, 7.275], [1.06, 8.722, 13.773], [4.796, 1.503, 5.451], [8.733, 6.609, 11.08], [2.027, 4.667, 6.521], [3.012, 6.663, 10.092], [8.183, 9.387, 11.768], [4.64, 2.415, 9.798], [0.05, 9.358, 8.822], [5.515, 3.722, 9.549], [5.166, 7.829, 10.909], [0.978, 2.284, 15.186], [2.724, 8.561, 11.549], [6.69, 4.342, 6.732], [7.545, 0.778, 5.108], [4.416, 7.71, 5.837], [2.776, 3.269, 6.112], [8.601, 0.075, 10.802], [5.593, 3.934, 7.874], [2.401, 5.958, 5.553], [9.656, 5.201, 7.383], [9.346, 6.672, 6.772], [8.661, 1.59, 11.463], [8.824, 0.057, 5.836], [4.25, 5.616, 14.041], [1.437, 7.642, 11.033], [0.908, 8.289, 9.653], [1.202, 10.078, 5.929], [2.55, 5.073, 8.009], [4.798, 6.534, 8.153], [0.813, 6.097, 11.102], [4.994, 5.097, 10.267], [6.364, 1.635, 5.865], [6.869, 3.546, 10.466], [6.475, 1.238, 7.447], [8.36, 2.958, 10.57], [3.366, 1.736, 6.218], [7.773, 1.135, 8.43], [0.888, 9.844, 7.519], [4.386, 6.368, 11.022], [8.456, 7.984, 7.097], [6.737, 3.186, 5.62], [2.856, 5.239, 14.814], [7.436, 0.124, 9.642], [1.851, 8.677, 5.335], [4.337, 3.549, 18.441], [4.526, 2.177, 22.467], [2.068, 7.759, 14.527], [8.318, 0.763, 17.859], [1.131, 5.262, 18.513], [2.775, 1.028, 22.891], [2.799, 9.971, 19.115], [4.57, 1.612, 18.516], [2.772, 10.094, 21.363], [6.278, 10.093, 21.362], [6.318, 7.166, 18.91], [4.525, 3.43, 20.885], [9.201, 6.263, 14.736], [6.278, 8.72, 22.832], [9.776, 8.719, 22.843], [8.036, 8.682, 20.88], [4.114, 5.636, 17.313], [2.773, 6.281, 22.892], [8.073, 8.288, 16.715], [4.526, 0.705, 21.076], [9.773, 4.839, 21.368], [8.025, 5.958, 21.072], [6.276, 1.028, 22.89], [9.815, 4.798, 19.29], [7.948, 8.26, 18.81], [4.525, 7.427, 22.464], [2.856, 6.969, 16.259], [1.017, 8.681, 20.88], [8.028, 3.432, 20.883], [9.821, 7.373, 18.359], [7.229, 2.444, 17.089], [1.98, 3.609, 17.759], [1.024, 0.709, 21.074], [2.772, 4.841, 21.37], [4.524, 5.955, 21.077], [8.125, 3.82, 18.556], [4.451, 3.17, 16.394], [6.277, 3.469, 22.838], [9.566, 0.713, 16.3], [8.027, 0.708, 21.071], [4.17, 8.186, 17.398], [6.152, 4.357, 19.082], [1.024, 3.43, 20.887], [2.771, 8.721, 22.831], [6.275, 6.28, 22.89], [8.027, 2.175, 22.465], [6.275, 4.842, 21.367], [6.305, 7.86, 15.662], [4.526, 8.68, 20.88], [3.014, 0.406, 16.224], [3.063, 4.973, 19.4], [6.124, 3.049, 15.255], [6.769, 10.018, 18.696], [0.948, 8.962, 16.696], [5.708, 1.497, 14.233], [8.027, 7.427, 22.463], [0.992, 6.059, 16.603], [9.771, 3.467, 22.841], [0.954, 0.374, 15.701], [4.286, 10.326, 17.78], [1.022, 7.428, 22.464], [5.49, 9.75, 15.968], [9.772, 6.276, 22.892], [9.775, 10.089, 21.365], [9.775, 1.024, 22.892], [1.023, 5.956, 21.076], [4.334, 6.787, 18.907], [8.025, 3.741, 14.704], [9.531, 9.911, 19.083], [9.999, 7.5, 16.319], [2.775, 3.47, 22.843], [1.024, 2.174, 22.47], [5.274, 4.411, 14.016], [9.116, 2.169, 18.842], [2.208, 7.108, 18.562], [1.601, 10.253, 13.876], [10.084, 8.737, 14.529], [4.577, 6.997, 14.877], [6.834, 5.858, 15.842], [8.858, 7.648, 13.009], [4.255, 0.082, 14.494], [9.518, 2.652, 15.574], [0.991, 8.864, 18.789], [7.304, 7.907, 10.503], [0.62, 1.469, 10.66], [8.954, 4.754, 16.896], [6.676, 9.797, 13.023], [2.458, 3.491, 15.792]]}, "structure_after_r2SCAN": {"cell_angstrom": [10.5, 10.5, 28.0], "elements": "O Si Si O O Si Si O O Si O O Si O O O O O Si O O O O O O O O O Si O O Si O O O Si Si O O O Si O O O Si O O Si O O Si Si Si O Si O O O O Si O O Si Si Si O Si Si O O O O Hf Hf O Hf Hf O O O Hf Hf O O O O O O O O O O Hf O O O Hf Hf Hf O O O O O O Hf O Hf O O O O O O O O O Hf Hf Hf O O O Hf O O O Hf O O Hf Hf Hf O O Hf O O Hf O O Hf O Hf O O O O O O O In In Li In Li Li O Li In", "tags": "1000101111101001001100001010101011101111000010000101110001101010001001101211121122121222121222211212211122211212112222212111111212112122221111221111111111111111", "positions_angstrom": [[10.064, 10.445, 9.988], [2.773, 7.508, 5.989], [5.548, 6.995, 6.793], [3.584, 1.217, 7.734], [2.197, 1.376, 10.029], [3.217, 6.475, 8.499], [9.879, 5.565, 10.535], [4.801, 9.829, 12.55], [4.266, 10.229, 9.922], [8.296, 5.14, 15.344], [8.545, 2.42, 9.038], [2.497, 7.604, 7.588], [4.217, 9.218, 11.192], [8.548, 8.969, 5.831], [0.393, 4.509, 6.568], [0.492, 8.225, 12.225], [6.854, 7.806, 7.305], [10.115, 5.268, 8.93], [3.597, 1.183, 9.382], [3.937, 6.076, 12.446], [9.142, 8.653, 8.401], [6.147, 5.694, 6.031], [2.276, 0.732, 5.601], [8.913, 0.657, 7.368], [9.458, 4.049, 11.049], [10.33, 0.14, 5.224], [7.081, 8.197, 13.875], [8.212, 4.478, 7.275], [1.095, 8.727, 13.676], [4.796, 1.503, 5.451], [8.74, 6.622, 11.042], [2.027, 4.667, 6.521], [3.009, 6.648, 10.084], [8.201, 9.398, 11.752], [4.65, 2.398, 9.794], [0.05, 9.358, 8.822], [5.518, 3.708, 9.548], [5.186, 7.826, 10.839], [1.042, 2.279, 15.02], [2.741, 8.572, 11.476], [6.69, 4.342, 6.732], [7.545, 0.778, 5.108], [4.416, 7.71, 5.837], [2.776, 3.269, 6.112], [8.614, 0.083, 10.79], [5.593, 3.934, 7.874], [2.401, 5.958, 5.553], [9.656, 5.201, 7.383], [9.346, 6.672, 6.772], [8.669, 1.592, 11.458], [8.824, 0.057, 5.836], [4.31, 5.616, 13.969], [1.459, 7.626, 10.985], [0.909, 8.258, 9.605], [1.202, 10.078, 5.929], [2.55, 5.073, 8.009], [4.798, 6.534, 8.153], [0.829, 6.08, 11.082], [4.996, 5.089, 10.237], [6.364, 1.635, 5.865], [6.874, 3.54, 10.46], [6.475, 1.238, 7.447], [8.37, 2.962, 10.569], [3.366, 1.736, 6.218], [7.773, 1.135, 8.43], [0.888, 9.844, 7.519], [4.408, 6.373, 10.981], [8.456, 7.984, 7.097], [6.737, 3.186, 5.62], [2.91, 5.233, 14.713], [7.447, 0.122, 9.635], [1.851, 8.677, 5.335], [4.404, 3.558, 18.3], [4.585, 2.165, 22.308], [2.126, 7.769, 14.399], [8.354, 0.747, 17.687], [1.189, 5.25, 18.377], [2.834, 1.017, 22.732], [2.862, 9.973, 18.967], [4.653, 1.624, 18.369], [2.832, 10.083, 21.204], [6.337, 10.081, 21.203], [6.399, 7.156, 18.717], [4.585, 3.418, 20.726], [9.281, 6.252, 14.606], [6.337, 8.708, 22.673], [9.835, 8.707, 22.684], [8.096, 8.67, 20.721], [4.177, 5.625, 17.164], [2.832, 6.269, 22.733], [8.15, 8.308, 16.597], [4.585, 0.694, 20.917], [9.832, 4.828, 21.209], [8.084, 5.946, 20.913], [6.336, 1.016, 22.731], [9.866, 4.776, 19.131], [8.03, 8.244, 18.679], [4.584, 7.416, 22.305], [2.906, 6.975, 16.153], [1.076, 8.67, 20.721], [8.087, 3.42, 20.724], [9.896, 7.348, 18.243], [7.284, 2.428, 16.912], [2.027, 3.604, 17.603], [1.084, 0.697, 20.916], [2.831, 4.829, 21.211], [4.583, 5.943, 20.918], [8.194, 3.801, 18.409], [4.534, 3.14, 16.241], [6.336, 3.458, 22.679], [9.63, 0.712, 16.153], [8.087, 0.697, 20.912], [4.281, 8.18, 17.265], [6.208, 4.363, 18.92], [1.083, 3.419, 20.729], [2.83, 8.709, 22.672], [6.334, 6.268, 22.731], [8.087, 2.164, 22.306], [6.334, 4.83, 21.208], [6.336, 7.868, 15.627], [4.586, 8.668, 20.721], [3.067, 0.412, 16.117], [3.124, 4.966, 19.247], [6.202, 3.023, 15.103], [6.794, 10.0, 18.559], [1.028, 8.94, 16.554], [5.823, 1.468, 14.061], [8.086, 7.416, 22.304], [1.045, 6.05, 16.474], [9.83, 3.456, 22.682], [1.016, 0.385, 15.578], [4.386, 10.329, 17.685], [1.081, 7.417, 22.305], [5.567, 9.797, 15.865], [9.831, 6.264, 22.733], [9.835, 10.078, 21.206], [9.834, 1.013, 22.734], [1.082, 5.944, 20.917], [4.422, 6.766, 18.768], [8.081, 3.752, 14.532], [9.583, 9.901, 18.911], [10.061, 7.485, 16.209], [2.834, 3.458, 22.684], [1.084, 2.163, 22.311], [5.347, 4.423, 13.89], [9.152, 2.138, 18.683], [2.289, 7.109, 18.39], [1.615, 10.267, 13.738], [10.125, 8.742, 14.439], [4.638, 6.995, 14.794], [6.919, 5.876, 15.729], [8.867, 7.663, 12.979], [4.315, 0.117, 14.409], [9.592, 2.653, 15.406], [1.062, 8.867, 18.643], [7.317, 7.939, 10.541], [0.719, 1.358, 10.856], [9.025, 4.724, 16.738], [6.711, 9.887, 13.052], [2.538, 3.461, 15.65]]}, "run_times": ["melt and quench of 2 cells with the learned potential PET-MAD, 64 runs (160 atoms): 4,083 to 8,524 s each on 4 vCPUs (AMD EPYC).", "r²SCAN relaxation, 127 runs (160 atoms): 105 to 904 s each on 16 vCPUs (AMD EPYC, Intel Xeon).", "HSE06 single point, 4 runs (160 atoms): 442 to 1,433 s each on 16 vCPUs (AMD EPYC, Intel Xeon)."]}